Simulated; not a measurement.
{"step": "Ni(iPr-amd)* → Ni(CH3CH(CH2)NC(CH3)NCH(CH3)CH3)* + H*", "abbreviations": {"iPr-amd": "N,N'-diisopropylacetamidinate, C8H17N2"}, "face": "NiAl(110)", "about": "Part of a network of reactions for the thermal atomic layer deposition of NiAl on itself. The slab was cut from the crystal at rev-vdW-DF2's lattice (a = 2.881 Å), and is 6.2 Å thick, with its lowest 50% of atoms held and Al and Ni outermost. In rev-vdW-DF2 it had the lowest surface energy of 8 endings of 5 low-index faces that aren't polar, each in its smallest cell, at chemical potentials midway between those of the film's equilibria with its two neighbouring solids. In rev-vdW-DF2's tests of this slab with Cl, CO and an adatom, a finer k-mesh than the energies' moved an energy of adsorption by up to 0.02 eV (1.2%), a wider cell (where the site was the same) by 0.01 eV (1.1%), and more held layers by 0.04 eV (2.9%), where the percentages are of those energies' mean size.", "method": "Plane-wave PAW DFT in our DFT code. rev-vdW-DF2 made the structures and vibrations, from starts that learned potentials proposed, and r²SCAN+rVV10, optB88-vdW and RPBE are single points on those structures. optB88-vdW is close kin to rev-vdW-DF2, so their agreement shows little, and RPBE has no dispersion, so it binds large fragments too weakly. A star marks what is adsorbed. Each fragment is alone in its cell on a clean face, where a film that grows is crowded and rough. Energies are electronic, with no zero-point energy unless they say so. The slab is Al56Ni56, with its lowest 56 atoms held, in a cell of 1.64 nm² by 25 Å, with a dipole correction. Its k-mesh is 2×2 shifted for structures and 3×3 for energies, which are extrapolated from a Gaussian smearing of 0.2 eV. Each energy had a search for lower electronic states. rev-vdW-DF2's also tested for a magnet, and the other methods have spin only where it found one. Wavenumbers are with the slab held still, so by the reduced mass the stretch of a bond to one of its atoms is too low, by up to about half where that atom is much the lighter. Reactants and products are each at their lowest found, and apart, from runs that aren't among those timed here. Atoms count as bonded within 1.22 times the sum of their covalent radii plus 0.1 Å, and hollows of different stacking aren't told apart.", "search": "The learned potential PET-MAD began 18 scans and 40 guesses with the bonds half made, and refined the lowest, which it also tried at 24 other places. Another learned potential climbed from 32 copies of the lowest tops. DFT tried 3 of the lowest paths, and a lower one may exist. Moves between sites and conformers are taken to be faster than the step. One calculator jumped between all these structures, which is the likely cause of any warning on its trajectory's energy.", "known_errors": ["Against 15 barriers of small molecules on Ru, Rh, Ir and NiAl, derived from measurements (three are those of functionals that match molecular beams, one of them RPBE), the mean absolute error was 0.41 eV (46% of the mean size) in rev-vdW-DF2, 0.50 (55%) in r²SCAN+rVV10, 0.35 (39%) in optB88-vdW and 0.16 (18%) in RPBE. On average rev-vdW-DF2 put the 7 from the gas 0.56 eV (77%) too low, the 5 splittings on the surface 0.29 eV (31%) too low and the 3 recombinations 0.28 eV (22%) too high. In rev-vdW-DF2, 29 differences between them of over 0.2 eV (0.87 on average) were 58% off, and 86% had the right sign. So rev-vdW-DF2 missed our pass mark (0.2 eV and 25%, with differences under 50% off and 85% right in sign). RPBE met it. Trends between faces are barely tested. No measured case had a halogen, a precursor or a large ligand, or was on Mo or a silicide.", "In all 26 whole reactions that were checked against tabulated enthalpies (of metal halides, carbonyls and RuO₄), all four methods put the way from the gaseous precursor to the film too far uphill, by a mean 1.6 to 1.9 eV a molecule (47% to 57% of the mean size). Their spread doesn't show this error, and how it's shared among the steps is unknown.", "A random 162 steps were searched again on PET-MAD alone, about three times as hard and from another seed. In rev-vdW-DF2 its top was over 0.1 eV lower (about 14% of a typical barrier) in 24, and that much higher in 11. Only 10 of the lower ones were converged saddles that lead to the products, and those were at most 0.5 eV lower.", "As a test of the program alone, VASP made r²SCAN+rVV10 single points on the same structures for 1099 steps of smaller fragments without spin. Its barriers differed from our DFT code's by a mean 0.004 eV (0.6% of their mean size), and by at most 0.03."], "outcome": "The top is a saddle that was converged on DFT's forces, with a negative curvature along its mode. DFT relaxations from its two sides gave the structures before and after it. Those could stop at 0.05 eV/Å, so either may be a shelf and no true minimum.", "top_above_the_reactants_eV": {"rev-vdW-DF2": 0.75, "r²SCAN+rVV10": 0.74, "optB88-vdW": 0.84, "RPBE": 0.85, "range": "0.11 eV, 14% of their mean size (0.10 eV without RPBE)"}, "reaction_energy_eV": {"rev-vdW-DF2": 0.47, "r²SCAN+rVV10": 0.25, "optB88-vdW": 0.59, "RPBE": 0.84, "range": "0.59 eV, 110% of their mean size (0.34 eV without RPBE)", "signs": "agree"}, "rates": {"about": "By transition-state theory, at kT/h over the highest in free energy of the top and the two sides, with no tunnelling, diffusion or count of equivalent paths. Where two fragments meet, a constant is per site, and is to be multiplied by both coverages. The adsorbate's atoms vibrate harmonically on a rigid slab, with imaginary modes and those under 50 cm⁻¹ raised to that, which understates the entropy of what is loosely bound.", "°C": [200, 300, 400], "forward": {"rev-vdW-DF2_zero_point_change_to_the_top_eV": -0.16, "rev-vdW-DF2_prefactor_over_the_top_at_300_°C_per_s": "3.2e+12", "log10_rate_constant_per_s": {"rev-vdW-DF2": [6.1, 7.3, 8.1], "r²SCAN+rVV10": [6.3, 7.4, 8.2], "optB88-vdW": [5.1, 6.5, 7.4], "RPBE": [4.8, 6.1, 7.1], "range": [1.5, 1.3, 1.1], "range_without_RPBE": [1.2, 0.9, 0.8]}}, "backward": {"rev-vdW-DF2_zero_point_change_to_the_top_eV": 0.01, "rev-vdW-DF2_prefactor_over_the_top_at_300_°C_per_s": "3.4e+13", "log10_rate_constant_per_s": {"rev-vdW-DF2": [10.4, 11.0, 11.4], "r²SCAN+rVV10": [8.2, 9.2, 9.9], "optB88-vdW": [10.7, 11.2, 11.6], "RPBE": [13.0, 13.1, 13.1], "range": [4.8, 3.9, 3.2], "range_without_RPBE": [2.5, 2.0, 1.7]}}}, "in_rev-vdW-DF2": {"apart": {"Ni(iPr-amd)*": "Ni to 2 Al and 2 Ni; N to 1 Al", "Ni(CH3CH(CH2)NC(CH3)NCH(CH3)CH3)*": "Ni to 2 Al and 2 Ni; C to 1 Al and 1 Ni; N to 1 Al", "H*": "H to 1 Al and 2 Ni"}, "along_the_path": {"before": {"eV_against_the_top_on_the_structures_mesh": -0.71, "parting_C14–H16_Å": 1.11, "bonded": "Ni to 2 Al and 2 Ni; N to 1 Al"}, "top": {"eV_against_the_top_on_the_structures_mesh": 0.0, "parting_C14–H16_Å": 1.58, "bonded": "Ni to 2 Al and 2 Ni; N to 1 Al"}, "after": {"eV_against_the_top_on_the_structures_mesh": -0.21, "parting_C14–H16_Å": 2.29, "bonded": "Ni to 2 Al and 2 Ni; H to 1 Ni; N to 1 Al"}}, "at_the_top": {"bonds_to_the_slab_Å": {"Ni1–Ni(s)": [2.35, 2.42], "Ni1–Al(s)": [2.44, 2.65], "N18–Al(s)": [1.94]}, "own_bonds_Å": {"C2–C6": 1.51, "Ni1–N7": 1.89, "C6–N7": 1.32, "N7–C8": 1.48, "C8–C10": 1.53, "Ni1–C14": 2.04, "C8–C14": 1.54, "Ni1–H16": 1.54, "C6–N18": 1.35, "N18–C19": 1.49, "C19–C21": 1.53, "C19–C25": 1.53}, "bader_charge_e": -0.94, "bader_charges_e": {"Ni1": -0.1, "C2": 0.02, "C6": 1.04, "N7": -1.13, "C8": 0.36, "C10": 0.02, "C14": -0.16, "N18": -1.34, "C19": 0.32, "C21": 0.01, "C25": 0.02}, "work_function_eV": {"clean": 4.87, "with_it": 3.97}, "d_band_centre_of_the_bonded_atoms_when_clean_eV": -1.54, "largest_move_of_a_slab_atom_Å": 0.55, "wavenumbers_cm-1": "846i 36 41 66 74 93 107 124 142 149 157 170 178 200 213 230 237 251 312 358 361 380 408 421 453 461 534 572 607 707 784 800 829 876 897 913 928 981 994 1005 1018 1064 1095 1112 1118 1128 1163 1168 1269 1275 1284 1317 1343 1354 1357 1366 1402 1410 1414 1428 1434 1436 1439 1440 1451 1456 1494 1696 2640 2854 2932 2932 2936 2967 2969 2993 2998 3000 3007 3013 3021 3031 3050 3087", "structure_Å": "Ni1 0.00 0.00 1.55; C2 -1.50 -2.41 4.81; H3 -2.60 -2.40 4.86; H4 -1.13 -1.63 5.48; H5 -1.16 -3.37 5.20; C6 -1.07 -2.18 3.38; N7 -0.66 -0.98 3.03; C8 -0.47 0.16 3.95; H9 -0.09 -0.17 4.94; C10 -1.75 0.96 4.15; H11 -1.57 1.82 4.81; H12 -2.54 0.34 4.60; H13 -2.13 1.34 3.19; C14 0.63 0.97 3.22; H15 0.54 2.06 3.36; H16 0.96 1.19 1.70; H17 1.64 0.63 3.50; N18 -1.16 -3.18 2.48; C19 -1.31 -4.60 2.89; H20 -1.33 -5.14 1.91; C21 -2.64 -4.99 3.55; H22 -2.80 -6.07 3.40; H23 -2.67 -4.79 4.63; H24 -3.47 -4.45 3.08; C25 -0.07 -5.16 3.59; H26 0.08 -4.77 4.61; H27 -0.15 -6.26 3.66; H28 0.83 -4.93 3.00; Al(s) 1.21 -1.42 -0.03; Al(s) -1.14 1.83 0.00; Ni(s) 1.30 1.18 -0.12; Ni(s) -1.30 -0.74 -0.26; Al(s) -1.12 -3.03 0.55"}}, "notes": ["Whatever has over nine atoms other than H is in a wider cell than the rest. Each energy is taken against its own cell's clean slab."], "run_times": ["a search for a fragment's poses with the learned potential PET-MAD (140 atoms): 1,262 s on 16 vCPUs (AMD EPYC).", "a search for a step's saddles with the learned potential PET-MAD (140 atoms): 2,184 s on 16 vCPUs (AMD EPYC).", "rev-vdW-DF2 search for a saddle and its ends in our DFT code, with the learned potential PET-MAD choosing the steps (140 atoms): 1,483 s on 16 vCPUs (Intel Xeon).", "rev-vdW-DF2 relaxation of a slab in our DFT code (112 atoms): 39 s on 16 vCPUs (AMD EPYC).", "rev-vdW-DF2 single point on a slab in our DFT code, with a search for lower electronic states, 3 runs (112 to 140 atoms): 30 to 434 s each on 16 vCPUs (AMD EPYC, Intel Xeon).", "r²SCAN+rVV10 single point on a slab in our DFT code, with a search for lower electronic states, 2 runs (112 to 140 atoms): 181 to 554 s each on 16 vCPUs (AMD EPYC, Intel Xeon).", "optB88-vdW single point on a slab in our DFT code, with a search for lower electronic states, 2 runs (112 to 140 atoms): 49 to 190 s each on 16 vCPUs (AMD EPYC, Intel Xeon).", "RPBE single point on a slab in our DFT code, with a search for lower electronic states, 2 runs (112 to 140 atoms): 39 to 96 s each on 16 vCPUs (AMD EPYC, Intel Xeon).", "searches for saddles and their ends with a learned potential, and not DFT (140 atoms): 10 s on one shared H100.", "rev-vdW-DF2 force constants of an adsorbate by finite differences in our DFT code, 5 runs (140 atoms): 769 to 2,481 s each on 16 vCPUs (AMD EPYC, Intel Xeon)."]}